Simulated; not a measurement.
{"formula": "Sr2P2S6", "space_group": "P2_1/c", "property": "point defect", "of": {"defect": "S vacancy", "site": ["S", "4e", 0.3602, 0.5037, 0.2589]}, "method": {"name": "DD-RSH-CAM supercell at one k-point, with the atoms held where r²SCAN left them after a search in PBEsol, and corrected for its size", "program": "VASP 6.6.1, with our DFT code for the band gap and the permittivities, and pydefect 0.10.1 for the correction", "known_error": "Seven anion vacancies' levels were 0.2 eV from measured ones on average."}, "notes": ["The remaining notes are on the crystal's structure and ground state.", "The gap in r²SCAN is typically 20 to 30% too narrow, by our tests."], "caution": "Some of these results are doubtful; see the notes after them.", "values": {"host_band_gap_eV": 5.09, "stable_charges": null, "transition_levels": [{"charges": "+2/+1", "above_valence_band_eV": 0.73, "below_conduction_band_eV": 4.36}, {"charges": "+1/0", "above_valence_band_eV": 1.17, "below_conduction_band_eV": 3.92}, {"charges": "0/-2", "above_valence_band_eV": null, "below_conduction_band_eV": null}]}, "structure": {"cell": {"a": 6.717, "b": 7.632, "c": 11.436, "beta": 124.27}, "sites": [["Sr", "4e", 0.2092, 0.1132, 0.2493], ["P", "4e", 0.1285, 0.6071, 0.0655], ["S", "4e", 0.0894, 0.2025, 0.9415], ["S", "4e", 0.2794, 0.688, 0.9633], ["S", "4e", 0.3602, 0.5037, 0.2589]], "relaxed_in": "r²SCAN", "starting_structure": "a calculated one from the Materials Project"}, "ground_state": {"method": "r²SCAN", "program": "our DFT code", "energy_above_hull_meV_per_atom": 0, "magnetic_order": "none"}, "notes_on_the_results": {"notes": ["Charges from +2 to −2 were calculated, in a supercell of 60 atoms whose images lie 10.2 Å apart. There, at one mean-value k-point, away from Γ, VASP relaxed eleven defect structures with PBEsol, and then, with r²SCAN, the best at each charge that the defect held. A relaxation stops, often at its first step in the second functional, once it is predicted to gain under 4 meV more in the first or 8 meV in the second, and that gain is counted. One that runs out of steps may have up to 50 meV left. The size correction (after Kumagai and Oba) uses a static permittivity of 7.9 to 8.9 by axis. Of three sites it is on the one that is lowest at a charge of 0, by 0.11 and 0.20 eV in PBEsol. Its other charges were started only there, and on another site its levels may differ.", "VASP then ran DD-RSH-CAM on five of the defect's structures and on the perfect cell, with the atoms held. Those are the states that were stable in r²SCAN or might become so, and the hybrid hasn't tested any other charge. The valence-band top is the perfect cell's highest level, moved by r²SCAN's step from its k-point to the true top, and the gap of 5.1 eV is DD-RSH-CAM's by our DFT code. DD-RSH-CAM's share of exact exchange falls from 100% at short range to 22% at long range, which is the inverse of the crystal's electronic permittivity, and is half way between at 0.4 Å.", "The study in r²SCAN has these doubts. At a charge of −2, but for the move of the conduction-band bottom to HSE06's, electrons are bound hardly more deeply than in the perfect crystal, if at all, and may lie on the host. So that charge isn't counted. A separate search, for the crystal's doping limits, found this defect lower, with a formation energy at the valence-band top of −0.69 eV at a charge of +2, 7.59 eV at −2, 11.99 eV at −3 and 15.80 eV at −4, though perhaps on another site. So a stable charge or a level may be missing or wrong here. Whether a charge more negative than 0 is stable isn't known, since that turns on an energy that this method can't give. The hybrid ran only on its structures, so a level beside a charge of −2 isn't settled here either.", "As the Fermi level rises through the gap, the defect's charge seems to go from +2 to +1, then 0, then −2. (+2/+1) lies 0.73 eV above the valence-band top and 4.36 eV below the conduction-band bottom. (+1/0) lies 1.17 eV above the valence-band top and 3.92 eV below the conduction-band bottom. (0/−2) isn't settled, and came out 4.44 eV above the valence-band top and 0.66 eV below the conduction-band bottom. It takes more than one electron at once, but there the charge −1 lies 0.09 eV higher, so near that a negative U isn't shown.", "Counting from the valence-band top, the study from r²SCAN's energies, in HSE06's gap of 4.3 eV, has (+2/+1) at 0.32 eV; (+1/0) at 0.80 eV; (0/−2) at 3.88 eV. That puts (+2/+1) 3.95 eV, (+1/0) 3.47 eV and (0/−2) 0.39 eV below HSE06's conduction-band bottom. Not all of that study's levels are settled.", "At a charge of 0, its nearest P (at first 2.02 Å away) moves about 0.25 Å inwards. At a charge of +1, with one unpaired electron and 80% of the atoms' spin on one P and two S, its nearest P (at first 2.02 Å away) moves about 0.05 Å outwards. At a charge of −2, its nearest P (at first 2.02 Å away) moves about 0.7 Å inwards. At a charge of +2, its nearest P (at first 2.02 Å away) moves about 0.55 Å outwards.", "In the study in r²SCAN, the last hole at a charge of +2 is bound hardly more deeply, if at all, than one that traps itself in the perfect crystal, which gains perhaps 0.19 eV with its self-interaction avoided. So it may belong or pass to the host, and that charge may not be stable."]}, "run_times": {"this_property": ["Our DFT code, r²SCAN DFPT permittivity and Born charges with their ground state (20 atoms, 24 k-points, further k-points of its own for the field's response): 15 s on 16 vCPUs (AMD EPYC).", "Our DFT code, RPA@r²SCAN dielectric matrix at one q-point with its ground state (20 atoms, 2 k-points, 2,021 empty bands, 150 eV screening cutoff): 84 s on 16 vCPUs (AMD EPYC).", "Our DFT code, DD-RSH-CAM single point (20 atoms, 12 k-points): 76 s on 16 vCPUs (AMD EPYC).", "Our DFT code, DD-RSH-CAM's screened stand-in single point with band energies (20 atoms, 12 k-points, bands at 1 k-point): 1.9 min on 16 vCPUs (AMD EPYC).", "Our DFT code, r²SCAN single point (20 atoms, 24 k-points): 18 s on 4 vCPUs (Intel Xeon Platinum 8259CL).", "Our DFT code, HSE06 single point with band energies (20 atoms, 12 k-points, bands at 1 k-point): 78 s on 16 vCPUs (AMD EPYC).", "Our DFT code, r²SCAN single point with band energies (20 atoms, 36 k-points, bands at 4 k-points): 17 s on 4 vCPUs (AMD EPYC).", "Our DFT code, r²SCAN DFPT Γ-point phonons, permittivity and Born charges with their ground state (20 atoms, 24 k-points, further k-points of its own for the field's response): 48 s on 16 vCPUs (AMD EPYC).", "pydefect, finite-size charge corrections, 16 runs: 2 to 3 s each on 4 vCPUs, summing to 36 s.", "Its runs, timed or not, include those on the perfect crystal, and the semilocal search for the defect's structures."]}}